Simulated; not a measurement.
{"conductor": "ZrSi2 (C49)", "space_group": "Cmcm (63)", "shape": "a free-standing wire along [001]", "atoms_in_the_bare_cut's_repeat": "Zr2Si4", "nominal_diameter_nm_at_r²SCAN's_lattice": 0.59, "series": ["The wires of ZrSi2 (C49) along [001]"], "about": "The ballistic conductance counts the channels that are open along the current, with the atoms at rest. It's the most that this perfect periodic structure could pass, with ideal contacts, and isn't a resistivity: a real line conducts far less once it's longer than a mean free path, and roughness can scatter its surface's states most.", "method": "Plane-wave PAW DFT in VASP, in r²SCAN, PBEsol and RPBE, at 450 eV, with the datasets Si and Zr_sv, about 11 Å of vacuum and no dipole correction. The structure is r²SCAN's, and in PBEsol and RPBE it's scaled evenly to that method's own bulk volume, without being relaxed again. The self-consistent run, which gives the work function, has a Gaussian smearing of 0.06 eV, and k-points that span 60 Å or more. In its fixed potential we took the bands and their slopes at 78 k-points in r²SCAN, on a mesh that is 6 times as fine near the Fermi level. Our own script then continued each level linearly across its cell of that mesh, found the chemical potential at 300 K, and averaged the number of open channels over the electrons' energies. The bulk's values are calculated likewise, along the same direction. The nominal diameter and cross-section are those of a cylinder that holds the conductor's atoms at the bulk's mean volume for an atom. The excess energy is at 0 K, over as much of the bulk crystal as its atoms make. 1 fΩ m² is 10⁻¹⁵ Ω m², and one quantum is 77.5 µS.", "structure_found_by": "Of the round cuts of about this diameter through the crystal, we took the one that breaks the fewest bonds for its girth and keeps near the formula, by a count of bonds and not by DFT. It keeps r²SCAN's bulk lattice along its axis, in the shortest repeat. PBEsol relaxed all its atoms, both as cut and from a shaken start with no symmetry. The shaken one ended no lower, to within 4 meV, so r²SCAN then relaxed the other. Longer repeats and other packings weren't searched, so it needn't be the lowest form, and a real wire might reconstruct or break up. r²SCAN's relaxation has 0.1 eV of smearing, and k-points that span 80 Å or more. With those it also tried a start with parallel moments and one with mixed signs. The cell is 0.088 eV lower with moments, so it was relaxed again with them, and the other methods start from those. Each method's final run also started from larger moments, whose state is taken, with no further relaxation, if it's over 3 meV lower. r²SCAN was also searched again with its final run's settings, from parallel and mixed moments, and the lowest settled state is taken if it's over 3 meV lower, in that method alone and with no further relaxation. Another magnetic order may be lower still.", "tests": "Our sums gave free electrons' exact conductance within 1% in one, two and three dimensions, but they can miscount at a node or a small gap, usually upwards, unless the mesh there is very fine. Several metals' bulk conductances are within about 1% of those that a second code, our DFT code, gave by another method, and CoSi's and CuAl2's within 3%. A finer mesh moved most tested bulks' by at most about 1%. In six wires, of Cu, Ru, Mo, NiAl, CoSi and NbAs, a cutoff of 600 eV, 5 Å more vacuum or denser k-points in the self-consistent run moved r²SCAN's conductance by at most 1.3%, its excess energy by 0.2% and its work function by 0.09 eV (2%). Two other settings matter more. ", "lab_check": "The conductance hasn't been checked against measurements. The work functions missed our check, on 24 clean faces of ten elements, in films of 1.5 nm or more, against Derry, Kern and Worth's recommended values (as arXiv:1902.07811 quotes them). On average r²SCAN's were 0.28 eV (5.9%) off, PBEsol's 0.20 eV (4.2%) and RPBE's 0.41 eV (8.7%), mostly too low, where our mark was 5%. Their changes between faces were 38 to 43% off, against a mark of 35%, though about 89% had the right sign.", "doubts": ["Some of these results are doubtful; see the notes after them."], "results": {"r²SCAN": {"ballistic_conductance_along": {"[001]": {"in_quanta_of_2e2_over_h": 2.51, "per_area_of_the_cross_section_per_fOhm_m2": 0.708, "the_bulk's_per_fOhm_m2": 0.374, "over_the_bulk's": 1.89, "quanta_with_the_chemical_potential_shifted_by_eV": {"-0.2": 3.1, "-0.1": 2.76, "+0.1": 2.43, "+0.2": 1.73}, "percent_in_the_up_spin": 80, "conductivity_over_the_bulk's_if_all_states_had_one_lifetime": 1.64}}, "density_of_states_at_the_chemical_potential_per_eV_and_atom_of_the_conductor": 0.363, "the_bulk's_density_of_states": 0.206, "work_function_eV": 4.23, "excess_energy_eV_per_atom": 1.144, "excess_energy_per_nominal_surface_J_m2": 1.62, "moments_in_the_atoms'_spheres_muB": {"least": 0.0, "most": 0.44, "sum": 0.88}}, "PBEsol": {"lengths_scaled_by": 0.9918, "ballistic_conductance_along": {"[001]": {"in_quanta_of_2e2_over_h": 3.91, "per_area_of_the_cross_section_per_fOhm_m2": 1.12, "the_bulk's_per_fOhm_m2": 0.377, "over_the_bulk's": 2.97, "quanta_with_the_chemical_potential_shifted_by_eV": {"-0.2": 2.86, "-0.1": 3.52, "+0.1": 4.16, "+0.2": 4.44}, "percent_in_the_up_spin": 61, "conductivity_over_the_bulk's_if_all_states_had_one_lifetime": 2.3}}, "density_of_states_at_the_chemical_potential_per_eV_and_atom_of_the_conductor": 1.1, "the_bulk's_density_of_states": 0.217, "work_function_eV": 4.12, "excess_energy_eV_per_atom": 1.262, "excess_energy_per_nominal_surface_J_m2": 1.81, "moments_in_the_atoms'_spheres_muB": {"least": 0.01, "most": 0.27, "sum": 0.58}}, "RPBE": {"lengths_scaled_by": 1.0066, "ballistic_conductance_along": {"[001]": {"in_quanta_of_2e2_over_h": 2.63, "per_area_of_the_cross_section_per_fOhm_m2": 0.732, "the_bulk's_per_fOhm_m2": 0.381, "over_the_bulk's": 1.92, "quanta_with_the_chemical_potential_shifted_by_eV": {"-0.2": 2.97, "-0.1": 3.11, "+0.1": 2.69, "+0.2": 2.95}, "percent_in_the_up_spin": 81, "conductivity_over_the_bulk's_if_all_states_had_one_lifetime": 1.65}}, "density_of_states_at_the_chemical_potential_per_eV_and_atom_of_the_conductor": 0.573, "the_bulk's_density_of_states": 0.232, "work_function_eV": 4.04, "excess_energy_eV_per_atom": 1.002, "excess_energy_per_nominal_surface_J_m2": 1.4, "moments_in_the_atoms'_spheres_muB": {"least": 0.0, "most": 0.4, "sum": 0.8}}, "PBEsol+SOC": {"no_result": "It's magnetic in PBEsol, and we added spin–orbit coupling only where there are no moments."}}, "agreement_on_the_conductance_per_area": {"[001]": {"range_across_methods_as_percent_of_their_mean": 48, "it_is": "above the bulk's in every method"}}, "inside_the_wire": {"about": "In r²SCAN. The shares of the conductance along [001] weigh each state by its projections on the atoms' spheres, which favour d orbitals.", "a_bond_joins_atoms_of_the_ideal_cut_within_A": 3.27, "percent_of_the_bulk's_bonds_lost": 38, "mean_change_in_a_bond's_length_percent": -1.1, "widest_distance_across_between_nuclei_A": 4.2, "percent_of_atoms_that_lost_a_bond": 100, "percent_of_the_conductance_on_those": 100}, "structure_in_r²SCAN": {"repeat_A": [[3.664, 0.0, 0.0]], "currents'_directions": {"[001]": [1.0, 0.0, 0.0]}, "atoms_A": [["Zr", 0.916, 3.75, 7.798], ["Zr", 2.748, 3.75, 5.192], ["Si", 2.748, 5.717, 7.235], ["Si", 2.748, 1.782, 7.235], ["Si", 0.916, 5.718, 5.756], ["Si", 0.916, 1.783, 5.755]], "their_moments_muB": [0.42, 0.42, 0.0, 0.0, 0.0, 0.0]}, "notes_on_the_results": {"doubts": ["It has moments in r²SCAN, unlike the bulk in these runs. r²SCAN tends to overestimate a metal's moments, so they may be too large or spurious."]}, "run_times": ["r²SCAN relaxation of a bulk crystal, in VASP, 2 runs (6 atoms): 143 to 250 s each on 16 vCPUs (AMD EPYC, Intel Xeon).", "r²SCAN bands of a bulk crystal, in VASP (6 atoms): 4,991 s on 32 vCPUs (AMD EPYC).", "PBEsol relaxation of a bulk crystal, in VASP, 2 runs (6 atoms): 55 to 274 s each on 16 vCPUs (AMD EPYC, Intel Xeon).", "PBEsol bands of a bulk crystal, in VASP (6 atoms): 1,603 s on 32 vCPUs (Intel Xeon).", "RPBE relaxation of a bulk crystal, in VASP, 2 runs (6 atoms): 57 to 218 s each on 16 vCPUs (AMD EPYC, Intel Xeon).", "RPBE bands of a bulk crystal, in VASP (6 atoms): 1,637 s on 32 vCPUs (AMD EPYC).", "PBEsol bands with spin–orbit coupling of a bulk crystal, in VASP (6 atoms): 8,973 s on 32 vCPUs (Intel Xeon).", "PBEsol relaxation of a wire, in VASP, 2 runs (6 atoms): 43 to 53 s each on 16 vCPUs (Intel Xeon).", "r²SCAN relaxation of a wire, in VASP, 2 runs (6 atoms): 102 to 323 s each on 16 vCPUs (AMD EPYC).", "r²SCAN single point of a wire, in VASP, 5 runs (6 atoms): 143 to 181 s each on 16 vCPUs (AMD EPYC, Intel Xeon).", "r²SCAN bands of a wire, in VASP (6 atoms): 494 s on 16 vCPUs (AMD EPYC).", "r²SCAN single point of a bulk crystal, in VASP (6 atoms): 411 s on 16 vCPUs (AMD EPYC).", "PBEsol bands of a wire, in VASP (6 atoms): 361 s on 16 vCPUs (AMD EPYC).", "PBEsol single point of a wire, in VASP (6 atoms): 60 s on 16 vCPUs (AMD EPYC).", "PBEsol single point of a bulk crystal, in VASP (6 atoms): 112 s on 16 vCPUs (AMD EPYC).", "RPBE bands of a wire, in VASP (6 atoms): 318 s on 16 vCPUs (AMD EPYC).", "RPBE single point of a wire, in VASP (6 atoms): 39 s on 16 vCPUs (AMD EPYC).", "RPBE single point of a bulk crystal, in VASP (6 atoms): 232 s on 16 vCPUs (AMD EPYC)."]}